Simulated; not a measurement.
{"formula": "Cu2SnS3", "space_group": "Cc", "property": "electric field gradients and quadrupole couplings", "method": {"name": "r²SCAN", "program": "dft", "known_error": "In our tests on 74 crystals, 83 quadrupole couplings of various elements lay typically 10% from the measured ones, and within 25% four times in five, though small ones can be far off."}, "notes": ["The gradients are for atoms at rest. Vzz is the tensor's principal value of largest size. A coupling is the size of eQVzz/h, for the isotope's tabulated quadrupole moment Q (Stone, IAEA, INDC(NDS)-0833, 2021). A site's number counts its element's sites in the structure's order.", "Spin–orbit coupling is left out, which can move the gradients at and beside Sn. In our tests it moved some heavy elements' by next to nothing, and Bi's in Bi₂Se₃ by over half.", "The remaining notes are on the crystal's structure and ground state.", "r²SCAN puts Cu's and Ag's filled d levels too high, so such a compound's gap is typically 0.6 to 1.1 eV too narrow, and can close."], "caution": "Some of these results are doubtful; see the notes after them.", "structure": {"cell": {"a": 6.642, "b": 11.503, "c": 6.664, "beta": 109.65}, "sites": [["Cu", "4a", 0, 0.0816, 0], ["Cu", "4a", 0.0091, 0.2478, 0.4991], ["Sn", "4a", 0.0205, 0.4071, 0.0164], ["S", "4a", 0.3707, 0.0904, 0.1166], ["S", "4a", 0.3752, 0.2608, 0.6348], ["S", "4a", 0.4056, 0.4154, 0.135]], "relaxed_in": "r²SCAN", "starting_structure": "a measured one from the Crystallography Open Database"}, "values": {"sites": {"Cu1": {"Vzz_1e21_V_per_m2": 3.29, "asymmetry": 0.17, "Vzz_axis": "towards a neighbouring S", "isotope": "63Cu", "quadrupole_coupling_size_MHz": 17.5, "highest_NQR_line_MHz": 8.79}, "Cu2": {"Vzz_1e21_V_per_m2": 2.1, "asymmetry": 0.34, "Vzz_axis": "at 50° to its shortest bond (to S)", "isotope": "63Cu", "quadrupole_coupling_size_MHz": 11.2, "highest_NQR_line_MHz": 5.68}, "Sn": {"Vzz_1e21_V_per_m2": -10.5, "asymmetry": 0.7}, "S1": {"Vzz_1e21_V_per_m2": -10.0, "asymmetry": 0.58, "isotope": "33S", "quadrupole_coupling_size_MHz": 16.8, "highest_NQR_line_MHz": 8.85}, "S2": {"Vzz_1e21_V_per_m2": 13.0, "asymmetry": 0.07, "isotope": "33S", "quadrupole_coupling_size_MHz": 21.9, "highest_NQR_line_MHz": 10.9}, "S3": {"Vzz_1e21_V_per_m2": 12.5, "asymmetry": 0.06, "isotope": "33S", "quadrupole_coupling_size_MHz": 21.1, "highest_NQR_line_MHz": 10.5}}}, "ground_state": {"method": "r²SCAN", "program": "dft", "energy_above_hull_meV_per_atom": 19, "magnetic_order": "none"}, "notes_on_the_results": {"notes": ["By Löwdin's projections, Cu1's d orbitals hold 9.78 electrons, and dxy + dx²−y² − (dxz + dyz)/2 − dz² is +0.02, with z along the axis of Vzz; Cu2's d orbitals hold 9.78 electrons, and dxy + dx²−y² − (dxz + dyz)/2 − dz² is +0.01, with z along the axis of Vzz. These counts move charge from anions to cations, so they compare only between sites with like neighbours, and to about 0.03 electron. A positive imbalance makes Vzz more positive, but uneven p orbitals, which aren't counted, often outweigh it.", "At Sn, S1, S2 and S3, a coarser mesh of k-points may change the gradient by up to a quarter, or by 0.04 × 10²¹ V/m² where it is small."]}, "run_times": {"this_property": ["r²SCAN single point with electric field gradients, 2 runs (12 atoms): 31 s (448 k-points) and 47 s (768 k-points) on 16 vCPUs (Intel Xeon).", "r²SCAN single point (12 atoms, 448 k-points): 59 s on 16 vCPUs (Intel Xeon).", "Together these used 37 vCPU-minutes."]}}